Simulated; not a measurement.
{"formula": "BaYCuTe3", "space_group": "P2_1/m", "property": "relaxed structure and formation energy", "method": {"name": "r²SCAN+rVV10", "program": "dft"}, "notes": ["A learned potential took the relaxation's first steps, and DFT finished it. No distortion of lower symmetry was looked for, except any that an order of spins or orbitals brings, so the crystal may be unstable against one.", "The values with spin–orbit coupling rest on a further run, with no atom moved. All the others leave it out.", "The hull is built from a list of measured and predicted phases of these elements, in the same method. Most of those were relaxed by a learned potential and then loosely by DFT, which in a few left the potential's cell as it was.", "In our tests the cohesive energies of 22 transition metals missed by 0.4 eV per atom on average, and a compound carries its elements' errors in proportion.", "A label such as Te1 counts that element's sites, in the structure's order.", "The formation energy is relative to bcc Ba, hcp Y (ferromagnetic in r²SCAN+rVV10, unlike the real metal; the moments lower that metal by about 40 meV per Y atom), fcc Cu and trigonal Te.", "r²SCAN+rVV10 puts Cu's and Ag's filled d levels too high, so such a compound's gap is typically 0.6 to 1.1 eV too narrow, and can close."], "caution": "Some of these results are doubtful; see the notes after them.", "structure": {"cell": {"a": 9.337, "b": 4.401, "c": 9.774, "beta": 105.12}, "sites": [["Ba", "2e", 0.1903, 0.25, 0.2473], ["Y", "2e", 0.6745, 0.25, 0.1576], ["Cu", "2e", 0.0759, 0.25, 0.5827], ["Te", "2e", 0.1054, 0.25, 0.8641], ["Te", "2e", 0.5521, 0.25, 0.8295], ["Te", "2e", 0.7847, 0.25, 0.4759]], "relaxed_in": "r²SCAN+rVV10", "before_relaxation": {"source": "a calculated one from the Alexandria database", "space_group": "P2_1/m", "cell": {"a": 9.431, "b": 4.436, "c": 9.897, "beta": 105.23}, "sites": [["Ba", "2e", 0.1902, 0.25, 0.2475], ["Y", "2e", 0.6744, 0.25, 0.1582], ["Cu", "2e", 0.0759, 0.25, 0.5827], ["Te", "2e", 0.1063, 0.25, 0.8637], ["Te", "2e", 0.5522, 0.25, 0.832], ["Te", "2e", 0.7839, 0.25, 0.4755]]}}, "values": {"formation_energy_eV_per_atom": -1.454, "energy_above_hull_meV_per_atom": 27, "cohesive_energy_eV_per_atom": 4.49, "band_gap_eV": 0.56, "gap_is_direct": true, "least_direct_gap_eV": 0.56, "density_g_per_cm3": 5.76, "volume_Å3_per_atom": 32.31, "magnetic_order": "none", "formation_energy_with_spin_orbit_eV_per_atom": -1.446, "band_gap_with_spin_orbit_eV": 0.48, "least_direct_gap_with_spin_orbit_eV": 0.48, "dimensions_of_bonding": 3, "is_polar": false, "nearest_neighbours_Å": {"Cu–Te": 2.65, "Y–Te": 3.01, "Ba–Te": 3.45}, "neighbours": {"Ba": "7 Te (2 at 3.45, 4 at 3.48 and 1 at 3.62 Å)", "Y": "6 Te at 3.01 to 3.11 Å [YTe₆ octahedron]", "Cu": "4 Te (1 at 2.65 and 3 at 2.69 Å) and 2 Cu at 2.88 Å [CuTe₄ tetrahedron, angles 103 to 115°]", "Te1": "1 Cu at 2.69 Å, 2 Y at 3.06 Å and 3 Ba (2 at 3.48 and 1 at 3.62 Å)", "Te2": "3 Y (2 at 3.08 and 1 at 3.11 Å) and 2 Ba at 3.48 Å", "Te3": "3 Cu (1 at 2.65 and 2 at 2.69 Å), 1 Y at 3.01 Å and 2 Ba at 3.45 Å"}, "shortest_distances_of_other_pairs_Å": {"Y–Cu": 3.69, "Ba–Cu": 3.7}, "lowest_mixture_of_other_formulas": [{"formula": "BaY2Te4", "space_group": "Pnma", "share_of_atoms": 0.583, "formation_energy_eV_per_atom": -1.85, "structure_is_from": "the Materials Project"}, {"formula": "Cu7Te4", "space_group": "P-3m1", "share_of_atoms": 0.229, "formation_energy_eV_per_atom": -0.071, "structure_is_from": "OQMD"}, {"formula": "BaTe", "space_group": "Fm-3m", "share_of_atoms": 0.167, "formation_energy_eV_per_atom": -2.114, "structure_is_from": "the Materials Project"}, {"formula": "Cu", "share_of_atoms": 0.021}], "energy_above_that_mixture_meV_per_atom": -7}, "measured": ["Measured on BaYCuTe3 (Cmcm): volume 30.44 Å³/atom (diffraction)."], "notes_on_the_results": {"notes": ["With a gap as narrow as this crystal's, r²SCAN+rVV10 can put the wrong valley lowest, as it does in Ge.", "Through its 7 Te, Ba shares faces with 2 Ba, edges with 2 Ba, 4 Y and 3 Cu, and corners with 6 Y and 3 Cu. Through its 6 Te, Y shares edges with 4 Ba, 4 Y and 2 Cu, and corners with 6 Ba and 1 Cu. Through its 4 Te, Cu shares edges with 3 Ba, 2 Y and 2 Cu, and corners with 3 Ba, 1 Y and 2 Cu (Cu–Te–Cu 110°).", "The crystal lies 27 meV per atom above another structure of this formula, a measured one (COD 1522271) in space group Cmcm. That structure has a formation energy of −1.482 eV per atom and 30.8 Å³ per atom, and is listed with 12 atoms in its primitive cell. On its own mesh of k-points, that structure's gap is 0.8 eV in r²SCAN+rVV10 (a full calculation, which looks between those k-points, may find it up to 1 eV narrower, or closed).", "No moments survive from a start with parallel spins.", "The band gap is direct, at Γ."], "on_the_method": {"known_error": "On compounds with a large volume per atom in our tests, it missed measured formation enthalpies by 0.06 eV per atom and volumes by 1.7% on average. Its competing phases and elements may have used any of our builds. Put on one zero, their energies agreed within 0.13 meV per atom in nine of ten, but about one magnetic run in fifty ended in another state."}}, "run_times": {"relaxation_and_ground_state": ["The learned potential PET-MAD, first guess at the structure, which DFT may not use (12 atoms): 14 s on 4 vCPUs (AMD EPYC).", "r²SCAN+rVV10 single point, 2 runs (12 atoms): 13 s (36 k-points) and 21 s (30 k-points, spin-polarised) on 4 vCPUs (AMD EPYC).", "r²SCAN+rVV10 single point, 2 runs (12 atoms): 9 s (100 k-points) and 10 s (128 k-points) on 16 vCPUs (AMD EPYC).", "r²SCAN+rVV10 relaxation (12 atoms, 48 k-points, 5 steps): 15 s on 16 vCPUs (AMD EPYC).", "r²SCAN+rVV10 single point with band energies, 2 runs (12 atoms, 60 k-points): 7 s (bands at 15 k-points) and 17 s (bands at 124 k-points) on 16 vCPUs (AMD EPYC).", "r²SCAN+rVV10+SOC single point with band energies (12 atoms, 36 k-points, bands at 12 k-points): 21 s on 16 vCPUs (AMD EPYC).", "Together these used 24 vCPU-minutes."]}}